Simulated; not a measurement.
{"formula": "Rb3Ce(PO4)2", "space_group": "P-3m1", "property": "effective masses", "method": {"name": "r²SCAN+U without spin–orbit coupling or phonons, as the bare bands' conductivity masses, averaged over each edge's carriers at 300 K", "program": "The DFT code and BoltzTraP2 26.3.1"}, "notes": ["A carrier's mass is the harmonic mean over directions.", "The distance to the next band is the least at one k-point, among the states within 0.1 eV of the edge.", "A density-of-states mass is that of one band with both spins which would hold as many carriers.", "The moments are held in their order, which a real crystal may have lost at 300 K. Another order, even of nearly the same energy, can halve or double a heavy mass.", "Values are capped at 50 mₑ. A heavier mass is only rough, and the interpolation's noise can make it far too light.", "These masses can depend strongly on the U, and with the same U two codes differed by a quarter in one of our tests. Real carriers in such a crystal may hop as small polarons, which are left out.", "The remaining notes are on the crystal's structure and ground state.", "In our tests on UO₂, CeO₂ and CeF₃, the gap in r²SCAN+U was about 1 to 3 eV too narrow (against the measured gaps in Chen and Kaltsoyannis, J. Phys. Chem. C 126, 11426, 2022; Lukens et al., Chemical Science, 2023; and Itoh et al., Journal of Luminescence, 2009).", "r²SCAN+U can choose the wrong magnetic order, or give one to a crystal that really has none."], "caution": "Some of these results are doubtful; see the notes after them.", "values": {"electron_mass_mₑ": 28, "electron_masses_by_direction_mₑ": {"in the ab plane": 19, "along c": "over 50"}, "electron_density_of_states_mass_mₑ": 16, "effective_density_of_conduction_states_at_300_K_per_cm3": 1.6e+21, "conduction_bottom_at": "L", "distance_to_the_next_conduction_band_of_its_spin_eV": 0.0, "distance_to_the_conduction_bottom_of_the_other_spin_eV": 0.8, "hole_mass_mₑ": "over 50", "hole_masses_by_direction_mₑ": {"in the ab plane": "over 50", "along c": "over 50"}, "hole_density_of_states_mass_mₑ": 28, "effective_density_of_valence_states_at_300_K_per_cm3": 3.7e+21, "valence_top_at": "K", "distance_to_the_next_valence_band_of_its_spin_eV": 2.32, "distance_to_the_valence_top_of_the_other_spin_eV": 2.33}, "structure": {"cell": {"a": 5.85, "c": 8.099}, "sites": [["Rb", "1a", 0, 0, 0], ["Rb", "2d", "1/3", "2/3", 0.2585], ["Ce", "1b", 0, 0, 0.5], ["P", "2d", "1/3", "2/3", 0.7394], ["O", "2d", "1/3", "2/3", 0.9258], ["O", "6i", 0.1896, 0.8104, 0.671]], "relaxed_in": "r²SCAN+U (U = 1 eV on Ce)", "starting_structure": "a calculated one from the Alexandria database"}, "ground_state": {"method": "r²SCAN+U", "program": "dft", "energy_above_hull_meV_per_atom": 0, "magnetic_order": "ferromagnetic", "kind_of_order_is_decided_in_this_method": false}, "notes_on_the_results": {"notes": ["Electrons, whose edge lies at L: 19.4 mₑ in the ab plane and 290 along c, with a harmonic mean of 28.2. Their density-of-states mass, that of one band with both spins which would hold as many carriers as all their valleys do, is 16.2 mₑ. At the edge's own wavevector, the next band of its spin lies 0.10 eV higher. Among the states within 0.1 eV of the edge, that vertical distance falls to zero. The other spin's edge lies about 0.80 eV higher.", "The valence band comes within 0.02 eV of its top at L too.", "Holes, whose edge lies at K: 16000 mₑ in the ab plane and 1200 along c, with a harmonic mean of 3000. Their band comes within 0.02 eV of that edge at L, where the gap counts as direct. Their density-of-states mass, that of one band with both spins which would hold as many carriers as all their valleys do, is 27.8 mₑ. At the edge's own wavevector, the next band of its spin lies 2.38 eV lower. Among the states within 0.1 eV of the edge, that vertical distance falls to about 2.32 eV. The other spin's edge lies about 2.33 eV lower.", "HSE06 puts the conduction bottom at Γ, so the electrons' masses may differ from these.", "HSE06 puts the valence top at Γ, so the holes' masses may differ from these.", "The gap of these bands, 2.22 eV, is well under HSE06's, 4.57, so their edges may be other states than the real ones, or have other shapes.", "The conduction band may be cerium's 4f, which r²SCAN misplaces.", "The remaining notes are on the crystal's structure and ground state.", "The magnetic order is undecided, since the lowest states are too close to rank with confidence."], "on_the_method": {"known_error": "We have no test on magnets or on bands as narrow as its electrons' and holes', whose masses depend strongly on the functional and the U, and whose real carriers often hop as small polarons."}}, "run_times": {"this_property": ["r²SCAN+U single point with band energies, 5 runs (14 atoms, 288 k-points, spin-polarised): from 13 s (bands at 1 k-point) to 32 s (bands at 320 k-points) on 16 vCPUs (AMD EPYC), summing to 1.8 min.", "BoltzTraP2, band interpolation and Boltzmann transport (14 atoms, 4 bands, 46 irreducible k-points): 3 s on 4 vCPUs (Intel Xeon).", "Together these used 29 vCPU-minutes."]}}